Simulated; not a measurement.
{"formula": "Ba4AgAuI2", "space_group": "P2/m", "property": "optical response and colour of a metal", "method": {"name": "r²SCAN+rVV10", "program": "dft", "known_error": "In our tests on 21 metals, its reflectance near 633 nm missed the measured one by 4 percentage points in the median, but by 19 to 28 in copper, TiN and AuAl₂, and in an earlier test by 38 in VN."}, "notes": ["The spectrum is that of independent particles, without local fields or spin–orbit coupling. The free electrons' damping isn't calculated, but taken as 0.1 eV. The transitions between bands are smeared by 0.1 eV, and their lifetimes, which would smooth peaks and dips, are left out.", "A reflectance is a flat surface's at normal incidence, and the colour is that of its mirror reflection in daylight. They and ε are means over polarisations. The film is free-standing and has that mean ε, and the sunlight is AM1.5G. The sphere is far smaller than the wavelength, and a value for a range is a mean over photon energy. The dip is the lowest clear local minimum from 390 to 750 nm, and its place is only rough.", "The remaining notes are on the crystal's structure and ground state.", "r²SCAN+rVV10 puts Cu's and Ag's filled d levels too high, so such a compound's gap is typically 0.6 to 1.1 eV too narrow, and can close."], "values": {"unscreened_plasma_energy_of_free_electrons_eV": null, "polarisation_of_plasmon_and_onset": "none, as they are those of the mean ε", "lowest_plasmon_eV": null, "interband_onset_eV": null, "reflectance_percent": {"450 nm": 16, "550 nm": 18, "633 nm": 28, "650 nm": 29}, "permittivity_at_633_nm": {"ε1": 0.9, "ε2": 4.2}, "dip_in_reflectance": {"wavelength_nm": 480, "reflectance_percent": 13}, "interband_ε2": {"0.5 eV": 48, "0.75 eV": 27, "1 eV": 12, "1.25 eV": 3.5, "1.5 eV": 3.9, "2 eV": 4.2, "3 eV": 3.7, "5 eV": 3.8}, "colour_CIELAB": {"L*": 52, "a*": 14, "b*": 9, "C*": 17}, "sunlight_absorbed_by_an_opaque_piece_percent": 59, "daylight_through_a_10_nm_film_percent": 72, "width_of_hyperbolic_range_eV": 0.25, "absorption_of_a_small_sphere_in_water_um2_per_um3": {"400 to 700 nm": 22, "700 to 1350 nm": 22}, "mean_interband_ε2_from_800_to_2500_nm": 16}, "structure": {"cell": {"a": 8.081, "b": 4.662, "c": 9.189, "beta": 107.01}, "sites": [["Ba", "2m", 0.2675, 0, 0.7891], ["Ba", "2n", 0.2429, 0.5, 0.2142], ["Ag", "1a", 0, 0, 0], ["Au", "1e", 0.5, 0.5, 0], ["I", "1f", 0, 0.5, 0.5], ["I", "1g", 0.5, 0, 0.5]], "relaxed_in": "r²SCAN+rVV10", "starting_structure": "a calculated one from the Alexandria database"}, "ground_state": {"method": "r²SCAN+rVV10", "program": "dft", "energy_above_hull_meV_per_atom": 10, "magnetic_order": "none"}, "notes_on_the_results": {"notes": ["In this method it is a semimetal, whose few free carriers depend on how the Fermi level is smeared. Their plasma energy comes out about 1.0 eV (1.2 along a, 1.2 along b and 0.5 perpendicular to the ab plane), which is too rough to count as a value, and the plasmon gets none either.", "Up to 8 eV, the mean ε₂ of the transitions between bands has 5 peaks, of which the lowest in energy and the most prominent are 4.1 at 1.9 eV, 4.3 at 3.2 eV, 5.1 at 5.4 eV and 4.8 at 7.1 eV. It is already over 1 at 0.3 eV, the lowest energy that is looked at, so no onset is given.", "At 633 nm, by axis, ε is −0.38 + 2.6i along a, −0.29 + 2.6i along b and 3.4 + 7.6i perpendicular to the ab plane. Depending on the polarisation, the reflectance runs from 25 to 32%, a contrast of 6 points by the unrounded values.", "Between 0.5 and 5 eV, a small sphere of it in water absorbs with its most prominent peak at 1.58 eV, where its cross-section for each volume is 48 μm² per μm³ and ε is −3.3 + 2.4i for the polarisation that absorbs most. The sphere's plasmon needs ε₁ near −3.5 and a small ε₂.", "From 1.26 eV to 1.51 eV the crystal is hyperbolic: ε₁ is negative for one polarisation and positive for another, and in both larger in size than ε₂. The loss matters least at 1.36 eV, where ε is −7.1 + 2.7i along b and 6.2 + 3.6i perpendicular to the ab plane. Its lower end is set by the positive ε₁, and just beyond it ε is 3.2 + 3.3i perpendicular to the ab plane. Its upper end is set by the positive ε₁, and just beyond it ε is 7.2 + 7.2i perpendicular to the ab plane."]}, "run_times": {"this_property": ["r²SCAN+rVV10 single point with independent-particle optics (8 atoms, 200 k-points, 100-point k-mesh for the optics, 163 bands, k·p interpolation between the k-points): 47 s on 16 vCPUs (Intel Xeon)."]}}